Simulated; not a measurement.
{"formula": "Ag3In(AsO4)2", "space_group": "C2/m", "property": "Seebeck coefficient against doping and temperature", "of": {"carriers": "holes"}, "method": {"name": "Boltzmann equation at a constant relaxation time, on r²SCAN's bands with spin–orbit coupling", "program": "The DFT code and BoltzTraP2 26.3.1", "known_error": "In our tests on 18 doped crystals with gaps under 1 eV in r²SCAN, it missed 76 measured coefficients by 24 μV/K in the median, and nine in ten by under 100."}, "notes": ["BoltzTraP2 interpolated the bands from 200 k-points that symmetry leaves distinct, and misses further points near the edges by about 1 meV.", "Each mass is that of one parabolic band with as many holes and the same conductivity or Seebeck coefficient. Those are of the holes alone, and count the undoped crystal's own among them.", "The values without an axis are for grains of all orientations side by side. In so low a symmetry the axes are the conductivity's principal ones, which are found anew at each doping and temperature.", "While one sign of carrier conducts, the coefficient depends on how the relaxation time changes with energy, and not on its length. The second set of values has scattering in proportion to the density of states, which in doped crystals missed measurements by more, nearly always falling short, and sometimes had the wrong sign.", "Doping only moves the Fermi level in the static crystal's bands, which is crude at 10²¹ per cm³. Phonon drag and polarons are left out, and whether the crystal can be so doped or so heated isn't calculated.", "The remaining notes are on the crystal's structure and ground state.", "r²SCAN puts Cu's and Ag's filled d levels too high, so such a compound's gap is typically 0.8 to 1.5 eV too narrow, and can close."], "caution": "Some of these results are doubtful; see the notes after them.", "structure": {"cell": {"a": 9.048, "b": 5.743, "c": 7.259, "beta": 92.7}, "sites": [["Ag", "2a", 0, 0, 0], ["Ag", "4i", 0.3215, 0, 0.8123], ["In", "2c", 0, 0, 0.5], ["As", "4i", 0.3443, 0, 0.2963], ["O", "4i", 0.2388, 0, 0.4816], ["O", "4i", 0.2386, 0, 0.1002], ["O", "8j", 0.0391, 0.2657, 0.7072]], "relaxed_in": "r²SCAN", "starting_structure": "a calculated one, made by putting other elements into a structure from the Materials Project or the Crystallography Open Database and relaxing it with the learned potential PET-OMat"}, "values": {"net_doping_per_cm3": [1e+18, 1e+19, 1e+20, 1e+21], "seebeck_coefficient_microvolt_per_K": {"300 K": [720, 522, 326, 140], "600 K": [682, 580, 383, 184], "900 K": [-414, 208, 398, 203]}, "seebeck_coefficient_with_scattering_by_density_of_states_microvolt_per_K": {"300 K": [659, 461, 266, 97], "600 K": [-642, 471, 362, 176], "900 K": [-448, -562, 82, 208]}, "seebeck_coefficient_by_axis_microvolt_per_K": {"best conducting": {"300 K": [717, 519, 322, 137], "600 K": [714, 577, 379, 180], "900 K": [-394, 319, 398, 201]}, "second": {"300 K": [734, 536, 339, 150], "600 K": [692, 585, 388, 187], "900 K": [-442, 227, 398, 201]}, "third": {"300 K": [703, 505, 308, 130], "600 K": [526, 582, 388, 194], "900 K": [-408, -97, 398, 215]}}, "conductivity_over_relaxation_time_1e18_per_ohm_m_s": {"300 K": [0.0058, 0.058, 0.57, 4.9], "600 K": [0.0041, 0.038, 0.38, 3.4], "900 K": [0.078, 0.042, 0.28, 2.6]}, "conductivity_over_relaxation_time_by_axis_1e18_per_ohm_m_s": {"best conducting": {"300 K": [0.01, 0.1, 0.98, 8.3], "600 K": [0.0067, 0.064, 0.63, 5.7], "900 K": [0.086, 0.062, 0.47, 4.3]}, "second": {"300 K": [0.0052, 0.052, 0.51, 4.7], "600 K": [0.0039, 0.037, 0.36, 3.3], "900 K": [0.077, 0.04, 0.28, 2.5]}, "third": {"300 K": [0.0022, 0.022, 0.22, 1.6], "600 K": [0.0016, 0.014, 0.14, 1.2], "900 K": [0.07, 0.025, 0.11, 0.99]}}, "undoped_seebeck_coefficient_microvolt_per_K": {"600 K": -615, "900 K": -426}, "undoped_seebeck_coefficient_with_scattering_by_density_of_states_microvolt_per_K": {"600 K": -638, "900 K": -416}, "undoped_seebeck_coefficient_by_axis_microvolt_per_K": {"best conducting": {"600 K": -608, "900 K": -424}, "second": {"600 K": -628, "900 K": -430}, "third": {"600 K": -611, "900 K": -423}}, "undoped_conductivity_over_relaxation_time_1e18_per_ohm_m_s": {"600 K": 0.0046, "900 K": 0.11}, "undoped_conductivity_over_relaxation_time_by_axis_1e18_per_ohm_m_s": {"best conducting": {"600 K": 0.0051, "900 K": 0.12}, "second": {"600 K": 0.0046, "900 K": 0.11}, "third": {"600 K": 0.0042, "900 K": 0.099}}, "undoped_carriers_of_each_sign_per_cm3": {"600 K": 5.1e+16, "900 K": 1.3e+18}, "fermi_level_below_the_valence_band_top_eV": {"300 K": [-0.16, -0.1, -0.04, 0.04], "600 K": [-0.37, -0.26, -0.14, -0.01], "900 K": [-0.56, -0.43, -0.25, -0.06]}, "conductivity_mass_in_electron_masses": {"300 K": [4.8, 4.8, 4.9, 5.8], "600 K": [7.4, 7.4, 7.5, 8.3], "900 K": [9.9, 9.9, 9.9, 11]}, "seebeck_mass_in_electron_masses": {"300 K": [5.8, 5.8, 5.8, 5.6], "600 K": [4.6, 4.6, 4.5, 4.2], "900 K": [3.6, 3.6, 3.6, 3.3]}, "highest_power_factor_over_relaxation_time_1e10_W_per_m_K2_s": {"300 K": 10, "600 K": 12, "900 K": 11}, "doping_at_that_power_factor_per_cm3": {"300 K": 7e+20, "600 K": 9e+20, "900 K": 1e+21}, "seebeck_coefficient_at_that_power_factor_microvolt_per_K": {"300 K": 172, "600 K": 194, "900 K": 203}, "gap_of_these_bands_eV": 0.81}, "ground_state": {"method": "r²SCAN", "program": "dft", "energy_above_hull_meV_per_atom": 10, "magnetic_order": "none"}, "notes_on_the_results": {"notes": ["The undoped crystal's own electrons and holes change the coefficient by 10 μV/K or more up to 10¹⁸ per cm³ at 600 K and up to 10¹⁹ at 900 K, and the second set's often at heavier doping and lower temperature too. Those values, of which some even have their sign reversed, hang on the gap, and on giving electrons and holes the same relaxation time. r²SCAN usually makes a gap too narrow. HSE06 gives these bands a gap of 2.00 eV.", "The bands have a gap of 0.81 eV, against a gap of 0.84 eV without spin–orbit coupling.", "Within 0.3 eV of their top, the valence bands have maxima at a point near k = (0, 0.52, 0.5) (2 valleys). Here k is in the reciprocal axes of the conventional cell. Valleys with a barrier of under 15 meV between them count as one.", "The undoped values hang on the gap, and the coefficient above all on the assumption that electrons and holes have the same relaxation time. At 600 K they hold only for a perfect crystal, since a real one's defects can outnumber so few carriers. At 300 K the gap is too wide for the sums to give them.", "The highest power factor is sought among the dopings of 10¹⁷ to 10²¹ per cm³ that give the coefficient the carriers' own sign, and leave the Fermi level within 0.5 eV of the gap. At 900 K it is still rising at one of those limits."]}, "run_times": {"this_property": ["r²SCAN+SOC single point with band energies, 3 runs (14 atoms, 100 k-points): from 17 s (bands at 40 k-points) to 41 s (bands at 142 k-points) on 16 vCPUs (AMD EPYC), summing to 87 s.", "BoltzTraP2, band interpolation and Boltzmann transport (14 atoms, 8 bands, 200 irreducible k-points): 4 s on 4 vCPUs (Intel Xeon).", "BoltzTraP2, band interpolation and search for valleys (14 atoms, 8 bands, 200 irreducible k-points): 2 s on 4 vCPUs (Intel Xeon).", "Together these used 24 vCPU-minutes."]}}